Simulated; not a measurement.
{"material": "amorphous Si₀.₆Hf₀.₄O₂ on InGaAs₂", "family": "amorphous insulators on silicon, germanium and other cubic channels", "design": {"channel": "InGaAs2", "host": "Si", "guest": "Hf", "share": 0.4, "nitrogen": 0}, "what": "one periodic stack of amorphous Si₀.₆Hf₀.₄O₂ and InGaAs₂(001), with two interfaces", "formula": "Ga24Hf20In24As40O112Si30", "method": "A stack is periodic, with two abrupt interfaces on InGaAs₂(001), and has no native oxide, interlayer, hydrogen or fixed charge. Both of the channel's faces end in Ga and In. The insulator has just enough extra anions to take the electrons of the faces' cut bonds. The channel is an unstrained, ordered cell of eight atoms, and not a random alloy. The insulator was melted and quenched between the faces by the learned potential PET-MAD, with every mass set to 25 u, under restraints that keep the channel whole, its back bonds free of anions, the anions apart and the film unpolarised. Then r²SCAN relaxed it for up to about eight steps at one k-point, with the channel's inner planes held, and lined up the two sides by the potentials at their atoms. The insulator's edges are medians over 6 cells of the glass alone, which PET-MAD quenched and r²SCAN relaxed. They are from PBE0 with 1/ε∞ of exact exchange, in one snapshot of PET-MAD's zero-point and 300 K vibrations. The channel's edges are HSE06's at r²SCAN's lattice, with the valence edge raised as spin–orbit coupling raises r²SCAN's. The code is our DFT code, but for the channel's lattice and spin–orbit shift and the glass's ε∞, which are VASP's.", "check_against_measurements": {"summary": "This method failed its check, against internal photoemission from one group on 12 channels and photoemission from seven groups on silicon. Between channels, a change in the insulator's conduction edge over the channel's valence edge was 0.68 eV off (root mean square), where 0.5 was allowed and predicting no change gives 0.70. A change of insulator was 0.69 eV off for electrons, against 0.64, and 0.87 for holes, against 0.92. Without silica, both were about twice as far off as predicting no change. Against internal photoemission, the conduction edges of insulators other than silica lay 0.5 eV too low on silicon, on average, and 0.5 eV too high on germanium. Barriers for holes were 0.7 eV too high on average, and Al₂O₃'s and HfO₂'s on silicon 0.9 to 2.3 eV too high. Nine of the alloy channels weren't compared, SiGe among them. The channel's gap, which the barrier for electrons subtracts, is unchecked, as are the density, the permittivity and the bonds.", "properties": {}}, "caveats": ["The potential feels no long-range field, and it sets where the ions near the interface end up, and so the interface's dipole. Melting eight pairs again in r²SCAN moved their mean barriers by up to 0.7 eV, and the standard errors leave that out.", "A stack has a gap if r²SCAN gives it over 0.3 eV at its one k-point. The others are averaged in, and the mean is unsound if they are the majority.", "By our own rule, a cell is partly crystallised if its cations' strongest Bragg peak is over half a perfect crystal's. Glassy ones have 0.15 to 0.4 of it, and some lie between.", "The hybrid's gaps of these glasses can miss those of real films by about 2 eV either way. Silica's is 9.9 eV against a measured 8.9 (Afanas'ev and Stesmans, 2000)."], "this_stack": {"electron_barrier_ev": 3.598, "hole_barrier_ev": 3.862, "r2scan_gap_at_one_k_point_ev": 1.304}, "mean_of_all_stacks": {"electron_barrier_ev": 3.613, "hole_barrier_ev": 3.847, "percent_with_a_gap": 100.0}, "partly_crystallised": false, "strongest_bragg_peak_of_the_cations": 0.166, "mean_atom_of_the_channel_faces": {"bonds_to_insulator_anions": 2.062, "bonds_to_insulator_cations": 0.062, "bonds_along_the_face": 0.0, "share_with_under_four_bonds": 0.062}, "largest_force_left_ev_angstrom": 0.304, "quench_ps": 13.8, "structure_from_learned_potential": {"lattice_angstrom": [[11.782, 0.0, 0.0], [0.0, 11.782, 0.0], [0.0, 0.0, 33.745]], "sites_fractional": [["Ga", 0.0263, 0.0253, 0.4369], ["In", 0.2129, 0.2436, 0.4228], ["Ga", 0.9792, 0.4997, 0.4503], ["In", 0.187, 0.7044, 0.4423], ["Ga", 0.5239, 0.0328, 0.4411], ["In", 0.7732, 0.2506, 0.4429], ["Ga", 0.5048, 0.5245, 0.4255], ["In", 0.756, 0.758, 0.4361], ["As", 0.0981, 0.3923, 0.3881], ["As", 0.3881, 0.1314, 0.3966], ["As", 0.1202, 0.8751, 0.3958], ["As", 0.3703, 0.6449, 0.3937], ["As", 0.6234, 0.3719, 0.3955], ["As", 0.8855, 0.1215, 0.3926], ["As", 0.6182, 0.8893, 0.3945], ["As", 0.89, 0.6279, 0.3958], ["Ga", 0.0011, 0.249, 0.3482], ["In", 0.2539, 0.9983, 0.3502], ["Ga", 0.0007, 0.7532, 0.3503], ["In", 0.2528, 0.5024, 0.3491], ["Ga", 0.5043, 0.2548, 0.35], ["In", 0.752, 0.0002, 0.3481], ["Ga", 0.5002, 0.7576, 0.3505], ["In", 0.7539, 0.504, 0.3507], ["As", 0.1151, 0.125, 0.3055], ["As", 0.385, 0.375, 0.3055], ["As", 0.1151, 0.625, 0.3055], ["As", 0.385, 0.875, 0.3055], ["As", 0.6151, 0.125, 0.3055], ["As", 0.885, 0.375, 0.3055], ["As", 0.6151, 0.625, 0.3055], ["As", 0.885, 0.875, 0.3055], ["Ga", 0.0, 0.0, 0.2618], ["In", 0.25, 0.25, 0.2618], ["Ga", 0.0, 0.5, 0.2618], ["In", 0.25, 0.75, 0.2618], ["Ga", 0.5, 0.0, 0.2618], ["In", 0.75, 0.25, 0.2618], ["Ga", 0.5, 0.5, 0.2618], ["In", 0.75, 0.75, 0.2618], ["As", 0.1151, 0.375, 0.2182], ["As", 0.385, 0.125, 0.2182], ["As", 0.1151, 0.875, 0.2182], ["As", 0.385, 0.625, 0.2182], ["As", 0.6151, 0.375, 0.2182], ["As", 0.885, 0.125, 0.2182], ["As", 0.6151, 0.875, 0.2182], ["As", 0.885, 0.625, 0.2182], ["Ga", 0.0, 0.25, 0.1746], ["In", 0.25, 0.0, 0.1746], ["Ga", 0.0, 0.75, 0.1746], ["In", 0.25, 0.5, 0.1746], ["Ga", 0.5, 0.25, 0.1746], ["In", 0.75, 0.0, 0.1746], ["Ga", 0.5, 0.75, 0.1746], ["In", 0.75, 0.5, 0.1746], ["As", 0.1151, 0.125, 0.1309], ["As", 0.385, 0.375, 0.1309], ["As", 0.1151, 0.625, 0.1309], ["As", 0.385, 0.875, 0.1309], ["As", 0.6151, 0.125, 0.1309], ["As", 0.885, 0.375, 0.1309], ["As", 0.6151, 0.625, 0.1309], ["As", 0.885, 0.875, 0.1309], ["Ga", 0.0059, 0.9957, 0.0916], ["In", 0.2483, 0.2585, 0.0851], ["Ga", 0.9961, 0.5002, 0.0887], ["In", 0.2547, 0.7509, 0.0873], ["Ga", 0.5005, 0.0046, 0.0856], ["In", 0.7504, 0.2482, 0.0888], ["Ga", 0.4951, 0.5082, 0.0868], ["In", 0.7503, 0.7456, 0.0846], ["As", 0.1066, 0.3867, 0.0432], ["As", 0.3906, 0.1376, 0.0398], ["As", 0.1194, 0.8821, 0.046], ["As", 0.392, 0.6429, 0.039], ["As", 0.6194, 0.3827, 0.0487], ["As", 0.8923, 0.1171, 0.0519], ["As", 0.6232, 0.886, 0.0415], ["As", 0.8888, 0.6163, 0.0409], ["Ga", 0.9961, 0.2362, 0.0059], ["In", 0.2292, 0.0299, 0.0026], ["Ga", 0.9979, 0.7623, 0.0035], ["In", 0.2073, 0.5599, 0.0072], ["Ga", 0.529, 0.2579, 0.0018], ["In", 0.7986, 0.9737, 0.0037], ["Ga", 0.4973, 0.7922, 0.9948], ["In", 0.7617, 0.4737, 0.9987], ["O", 0.8518, 0.3905, 0.7829], ["O", 0.7049, 0.0449, 0.6909], ["O", 0.1271, 0.5446, 0.4442], ["O", 0.0104, 0.3874, 0.6544], ["Hf", 0.8979, 0.02, 0.7861], ["Hf", 0.0871, 0.8282, 0.7283], ["O", 0.5003, 0.1002, 0.8416], ["O", 0.3101, 0.5897, 0.7452], ["Hf", 0.1409, 0.7244, 0.9133], ["O", 0.6819, 0.4742, 0.5701], ["O", 0.865, 0.3717, 0.5404], ["O", 0.256, 0.4629, 0.9618], ["O", 0.3255, 0.5771, 0.8314], ["O", 0.8425, 0.9792, 0.8954], ["O", 0.2416, 0.3342, 0.65], ["O", 0.9749, 0.5561, 0.5719], ["O", 0.962, 0.3534, 0.8615], ["O", 0.4738, 0.6942, 0.7782], ["O", 0.584, 0.2744, 0.7955], ["O", 0.2774, 0.1054, 0.577], ["O", 0.2472, 0.0062, 0.9373], ["O", 0.097, 0.1571, 0.4592], ["Si", 0.2081, 0.5823, 0.7106], ["Si", 0.2844, 0.498, 0.8666], ["Si", 0.1496, 0.062, 0.5678], ["O", 0.7523, 0.5938, 0.7741], ["Si", 0.4095, 0.1313, 0.5866], ["O", 0.8608, 0.1378, 0.4948], ["Si", 0.7275, 0.3848, 0.5374], ["O", 0.8021, 0.1196, 0.8192], ["O", 0.7894, 0.2105, 0.9065], ["Hf", 0.6045, 0.9191, 0.7049], ["O", 0.3944, 0.901, 0.9763], ["O", 0.1806, 0.5632, 0.8904], ["O", 0.3774, 0.4455, 0.8982], ["O", 0.6294, 0.5677, 0.974], ["Si", 0.4518, 0.5883, 0.748], ["O", 0.7165, 0.494, 0.6517], ["O", 0.6456, 0.7523, 0.8262], ["O", 0.2937, 0.9935, 0.8393], ["O", 0.4793, 0.4655, 0.765], ["O", 0.4929, 0.926, 0.4788], ["O", 0.0786, 0.0264, 0.6073], ["Si", 0.8615, 0.663, 0.8914], ["O", 0.7671, 0.6745, 0.9244], ["Si", 0.945, 0.9924, 0.6155], ["O", 0.9198, 0.5581, 0.4963], ["O", 0.0003, 0.1753, 0.7936], ["O", 0.6929, 0.4472, 0.4958], ["O", 0.4525, 0.3431, 0.6859], ["O", 0.2658, 0.0606, 0.7421], ["O", 0.2912, 0.7913, 0.9185], ["O", 0.8672, 0.3077, 0.9823], ["Si", 0.0754, 0.8648, 0.5168], ["O", 0.6119, 0.8616, 0.7594], ["O", 0.1615, 0.7641, 0.8452], ["Hf", 0.5717, 0.4136, 0.9134], ["O", 0.635, 0.6277, 0.4503], ["O", 0.2126, 0.816, 0.7736], ["O", 0.9972, 0.9484, 0.4849], ["Hf", 0.619, 0.627, 0.6632], ["O", 0.146, 0.768, 0.496], ["O", 0.1615, 0.95, 0.5397], ["O", 0.5737, 0.8136, 0.6597], ["O", 0.419, 0.247, 0.6128], ["O", 0.5691, 0.3011, 0.8721], ["O", 0.7096, 0.3756, 0.944], ["Si", 0.1278, 0.3539, 0.6763], ["Hf", 0.1629, 0.9156, 0.818], ["O", 0.694, 0.406, 0.7288], ["O", 0.504, 0.6088, 0.7048], ["Hf", 0.0269, 0.5031, 0.8602], ["O", 0.8116, 0.2499, 0.6827], ["O", 0.8729, 0.028, 0.5758], ["O", 0.2006, 0.3964, 0.8498], ["O", 0.1013, 0.2442, 0.7044], ["Hf", 0.8525, 0.9813, 0.5213], ["Si", 0.3347, 0.3771, 0.9402], ["O", 0.8738, 0.5263, 0.7167], ["O", 0.463, 0.0258, 0.6111], ["O", 0.6733, 0.2577, 0.5372], ["Si", 0.5491, 0.7986, 0.7958], ["O", 0.5664, 0.6383, 0.6066], ["Si", 0.9437, 0.9008, 0.8785], ["Hf", 0.5989, 0.8635, 0.5153], ["Si", 0.8708, 0.1014, 0.9145], ["O", 0.7584, 0.8507, 0.4915], ["O", 0.0002, 0.1272, 0.9046], ["O", 0.8735, 0.7837, 0.8664], ["O", 0.8533, 0.8569, 0.7879], ["O", 0.6686, 0.021, 0.531], ["O", 0.4829, 0.5075, 0.4799], ["O", 0.3812, 0.2832, 0.8334], ["O", 0.4353, 0.9559, 0.8969], ["Hf", 0.0008, 0.2455, 0.5025], ["O", 0.1579, 0.8432, 0.6781], ["O", 0.277, 0.2598, 0.9302], ["O", 0.6511, 0.1909, 0.9776], ["Si", 0.9623, 0.4814, 0.5333], ["Hf", 0.8486, 0.4084, 0.67], ["O", 0.8523, 0.5825, 0.852], ["O", 0.5176, 0.8329, 0.5628], ["O", 0.9226, 0.8621, 0.6257], ["Si", 0.4287, 0.9859, 0.8493], ["Si", 0.8263, 0.1129, 0.6888], ["O", 0.0774, 0.1568, 0.5441], ["O", 0.8392, 0.1013, 0.9617], ["O", 0.318, 0.8051, 0.6252], ["Si", 0.6073, 0.5559, 0.4906], ["O", 0.9212, 0.3462, 0.4567], ["O", 0.9377, 0.7613, 0.7186], ["Si", 0.871, 0.6651, 0.6942], ["O", 0.5997, 0.1486, 0.4726], ["Hf", 0.208, 0.6552, 0.7969], ["O", 0.4644, 0.1733, 0.7411], ["Hf", 0.4676, 0.8614, 0.6158], ["Si", 0.6324, 0.6497, 0.9359], ["Si", 0.7633, 0.2438, 0.9548], ["O", 0.9049, 0.0693, 0.653], ["O", 0.5867, 0.5736, 0.8986], ["O", 0.1121, 0.7246, 0.6108], ["O", 0.9843, 0.6206, 0.9068], ["O", 0.8937, 0.8484, 0.9798], ["Si", 0.2455, 0.2715, 0.831], ["O", 0.74, 0.7048, 0.6945], ["Si", 0.3807, 0.0909, 0.7171], ["Hf", 0.1624, 0.1445, 0.9173], ["O", 0.3384, 0.1513, 0.6765], ["Hf", 0.5389, 0.3275, 0.7394], ["O", 0.0687, 0.9757, 0.7656], ["O", 0.042, 0.861, 0.9085], ["O", 0.0712, 0.5678, 0.8101], ["Hf", 0.8831, 0.2659, 0.8197], ["O", 0.471, 0.8824, 0.8217], ["O", 0.7732, 0.6883, 0.5827], ["O", 0.1215, 0.6576, 0.7377], ["Hf", 0.9456, 0.7103, 0.5975], ["O", 0.1081, 0.1565, 0.9779], ["O", 0.1152, 0.6893, 0.9729], ["O", 0.2086, 0.2611, 0.7857], ["O", 0.8853, 0.0809, 0.7313], ["O", 0.4511, 0.9758, 0.7055], ["Hf", 0.1278, 0.155, 0.7512], ["O", 0.9652, 0.8322, 0.544], ["O", 0.2416, 0.6408, 0.6697], ["O", 0.0022, 0.9575, 0.8396], ["Si", 0.6641, 0.6134, 0.5737], ["Si", 0.3667, 0.2745, 0.6569], ["O", 0.6175, 0.6484, 0.5273], ["O", 0.9193, 0.628, 0.6522], ["Si", 0.2028, 0.7541, 0.6434], ["O", 0.189, 0.1804, 0.8604], ["O", 0.0638, 0.3956, 0.5193], ["Si", 0.604, 0.1456, 0.5219], ["Si", 0.5127, 0.2374, 0.8335], ["O", 0.4633, 0.3526, 0.9584], ["O", 0.1627, 0.456, 0.7072], ["Si", 0.787, 0.4769, 0.7535], ["Hf", 0.7964, 0.7161, 0.8099], ["O", 0.4832, 0.1446, 0.545], ["Si", 0.3501, 0.9097, 0.9307], ["O", 0.5617, 0.7619, 0.9465]]}, "structure_after_r2scan": {"lattice_angstrom": [[11.782, 0.0, 0.0], [0.0, 11.782, 0.0], [0.0, 0.0, 33.745]], "sites_fractional": [["Ga", 0.0171, 0.0173, 0.4351], ["In", 0.2099, 0.2345, 0.4231], ["Ga", 0.9787, 0.4891, 0.4462], ["In", 0.1829, 0.6969, 0.4412], ["Ga", 0.5154, 0.0167, 0.44], ["In", 0.7639, 0.2423, 0.4403], ["Ga", 0.4993, 0.5173, 0.422], ["In", 0.7485, 0.7485, 0.4376], ["As", 0.095, 0.3816, 0.3871], ["As", 0.385, 0.1254, 0.3962], ["As", 0.1175, 0.8706, 0.3953], ["As", 0.3663, 0.6428, 0.3927], ["As", 0.619, 0.366, 0.3939], ["As", 0.8803, 0.1166, 0.3909], ["As", 0.614, 0.8796, 0.3944], ["As", 0.8881, 0.6278, 0.3957], ["Ga", 0.996, 0.2431, 0.3475], ["In", 0.2504, 0.9956, 0.3503], ["Ga", 0.998, 0.7516, 0.3499], ["In", 0.2482, 0.4976, 0.3494], ["Ga", 0.5008, 0.2503, 0.3493], ["In", 0.7464, 0.9941, 0.3481], ["Ga", 0.4977, 0.7532, 0.3497], ["In", 0.7521, 0.5022, 0.3511], ["As", 0.1151, 0.125, 0.3055], ["As", 0.385, 0.375, 0.3055], ["As", 0.1151, 0.625, 0.3055], ["As", 0.385, 0.875, 0.3055], ["As", 0.6151, 0.125, 0.3055], ["As", 0.885, 0.375, 0.3055], ["As", 0.6151, 0.625, 0.3055], ["As", 0.885, 0.875, 0.3055], ["Ga", 0.0, 0.0, 0.2618], ["In", 0.25, 0.25, 0.2618], ["Ga", 0.0, 0.5, 0.2618], ["In", 0.25, 0.75, 0.2618], ["Ga", 0.5, 0.0, 0.2618], ["In", 0.75, 0.25, 0.2618], ["Ga", 0.5, 0.5, 0.2618], ["In", 0.75, 0.75, 0.2618], ["As", 0.1151, 0.375, 0.2182], ["As", 0.385, 0.125, 0.2182], ["As", 0.1151, 0.875, 0.2182], ["As", 0.385, 0.625, 0.2182], ["As", 0.6151, 0.375, 0.2182], ["As", 0.885, 0.125, 0.2182], ["As", 0.6151, 0.875, 0.2182], ["As", 0.885, 0.625, 0.2182], ["Ga", 0.0, 0.25, 0.1746], ["In", 0.25, 0.0, 0.1746], ["Ga", 0.0, 0.75, 0.1746], ["In", 0.25, 0.5, 0.1746], ["Ga", 0.5, 0.25, 0.1746], ["In", 0.75, 0.0, 0.1746], ["Ga", 0.5, 0.75, 0.1746], ["In", 0.75, 0.5, 0.1746], ["As", 0.1151, 0.125, 0.1309], ["As", 0.385, 0.375, 0.1309], ["As", 0.1151, 0.625, 0.1309], ["As", 0.385, 0.875, 0.1309], ["As", 0.6151, 0.125, 0.1309], ["As", 0.885, 0.375, 0.1309], ["As", 0.6151, 0.625, 0.1309], ["As", 0.885, 0.875, 0.1309], ["Ga", 0.0053, 0.9957, 0.091], ["In", 0.2499, 0.256, 0.0851], ["Ga", 0.9995, 0.4977, 0.0883], ["In", 0.2549, 0.7507, 0.0877], ["Ga", 0.5024, 0.0007, 0.0854], ["In", 0.7479, 0.2496, 0.0894], ["Ga", 0.4948, 0.5074, 0.0865], ["In", 0.7493, 0.7456, 0.0844], ["As", 0.1069, 0.3802, 0.0414], ["As", 0.3902, 0.1321, 0.0394], ["As", 0.1163, 0.8771, 0.0455], ["As", 0.3906, 0.6417, 0.0397], ["As", 0.6141, 0.3769, 0.0474], ["As", 0.8848, 0.114, 0.0522], ["As", 0.6204, 0.8814, 0.0395], ["As", 0.889, 0.6133, 0.0416], ["Ga", 0.9897, 0.23, 0.0065], ["In", 0.2289, 0.0221, 0.0034], ["Ga", 0.9955, 0.7569, 0.0027], ["In", 0.2069, 0.5558, 0.0074], ["Ga", 0.5276, 0.2482, 0.0003], ["In", 0.7979, 0.9681, 0.0026], ["Ga", 0.4932, 0.7825, 0.9928], ["In", 0.7637, 0.4666, 0.0004], ["O", 0.8534, 0.3805, 0.7795], ["O", 0.7007, 0.9986, 0.681], ["O", 0.1268, 0.537, 0.4419], ["O", 0.9836, 0.357, 0.6604], ["Hf", 0.8906, 0.0056, 0.7833], ["Hf", 0.0743, 0.8075, 0.7262], ["O", 0.4893, 0.0817, 0.8347], ["O", 0.2994, 0.5673, 0.741], ["Hf", 0.1371, 0.709, 0.9128], ["O", 0.6803, 0.4555, 0.5672], ["O", 0.8576, 0.3572, 0.5348], ["O", 0.3, 0.499, 0.9611], ["O", 0.3191, 0.5634, 0.8293], ["O", 0.8425, 0.9733, 0.895], ["O", 0.2194, 0.3164, 0.6488], ["O", 0.9555, 0.5473, 0.5676], ["O", 0.9623, 0.3395, 0.8578], ["O", 0.4612, 0.6702, 0.7747], ["O", 0.5715, 0.2495, 0.7873], ["O", 0.2595, 0.0999, 0.5702], ["O", 0.2497, 0.0105, 0.937], ["O", 0.0883, 0.1477, 0.4574], ["Si", 0.1932, 0.5614, 0.7077], ["Si", 0.2774, 0.482, 0.8638], ["Si", 0.1322, 0.0516, 0.5633], ["O", 0.7396, 0.579, 0.774], ["Si", 0.3902, 0.1316, 0.5801], ["O", 0.846, 0.1299, 0.4916], ["Si", 0.7199, 0.3688, 0.5334], ["O", 0.802, 0.1117, 0.8165], ["O", 0.79, 0.2043, 0.9058], ["Hf", 0.6068, 0.8745, 0.6978], ["O", 0.3935, 0.8939, 0.9736], ["O", 0.174, 0.5444, 0.8887], ["O", 0.3709, 0.4258, 0.8942], ["O", 0.6364, 0.5695, 0.9797], ["Si", 0.4415, 0.5668, 0.7429], ["O", 0.7058, 0.4759, 0.6503], ["O", 0.6302, 0.7376, 0.8224], ["O", 0.2809, 0.9805, 0.8342], ["O", 0.4763, 0.4422, 0.7566], ["O", 0.481, 0.9122, 0.4789], ["O", 0.0675, 0.0125, 0.6038], ["Si", 0.8547, 0.6511, 0.8906], ["O", 0.7588, 0.6592, 0.9227], ["Si", 0.9335, 0.9824, 0.6129], ["O", 0.9114, 0.5463, 0.4913], ["O", 0.0009, 0.1563, 0.7876], ["O", 0.6818, 0.4314, 0.4924], ["O", 0.4357, 0.3276, 0.6816], ["O", 0.2807, 0.0348, 0.7341], ["O", 0.2786, 0.7924, 0.9162], ["O", 0.8633, 0.3057, 0.9806], ["Si", 0.0545, 0.8541, 0.5138], ["O", 0.5879, 0.8432, 0.7546], ["O", 0.1546, 0.743, 0.8432], ["Hf", 0.5648, 0.3855, 0.9084], ["O", 0.63, 0.6145, 0.4479], ["O", 0.2009, 0.7968, 0.7716], ["O", 0.9769, 0.9377, 0.4818], ["Hf", 0.6035, 0.6106, 0.6566], ["O", 0.1222, 0.755, 0.4934], ["O", 0.1435, 0.9404, 0.5349], ["O", 0.5624, 0.7858, 0.6501], ["O", 0.3947, 0.2475, 0.6065], ["O", 0.5776, 0.2787, 0.8649], ["O", 0.6981, 0.3648, 0.942], ["Si", 0.1095, 0.3303, 0.6775], ["Hf", 0.1522, 0.8933, 0.8171], ["O", 0.6977, 0.3864, 0.7259], ["O", 0.4924, 0.5968, 0.7], ["Hf", 0.019, 0.4921, 0.8584], ["O", 0.7709, 0.2177, 0.6801], ["O", 0.8581, 0.0206, 0.5742], ["O", 0.1979, 0.3816, 0.8444], ["O", 0.1002, 0.2179, 0.7055], ["Hf", 0.8351, 0.9752, 0.5195], ["Si", 0.3304, 0.3843, 0.9404], ["O", 0.8581, 0.5202, 0.7142], ["O", 0.4461, 0.0297, 0.605], ["O", 0.6638, 0.2436, 0.5345], ["Si", 0.5316, 0.779, 0.792], ["O", 0.5458, 0.5957, 0.6023], ["Si", 0.9368, 0.888, 0.8777], ["Hf", 0.5809, 0.8532, 0.5179], ["Si", 0.8723, 0.0959, 0.9139], ["O", 0.7393, 0.8411, 0.493], ["O", 0.0015, 0.1214, 0.9028], ["O", 0.8613, 0.7733, 0.8658], ["O", 0.8401, 0.8432, 0.7868], ["O", 0.6504, 0.0125, 0.5306], ["O", 0.4735, 0.4959, 0.4759], ["O", 0.3851, 0.276, 0.8308], ["O", 0.4259, 0.9471, 0.8927], ["Hf", 0.9874, 0.2379, 0.4992], ["O", 0.141, 0.8215, 0.6757], ["O", 0.2335, 0.2914, 0.9374], ["O", 0.65, 0.1809, 0.9764], ["Si", 0.9524, 0.4718, 0.529], ["Hf", 0.8184, 0.3785, 0.6734], ["O", 0.8452, 0.5711, 0.8508], ["O", 0.5035, 0.825, 0.5671], ["O", 0.907, 0.8527, 0.6228], ["Si", 0.4158, 0.9698, 0.845], ["Si", 0.8084, 0.0849, 0.6851], ["O", 0.0556, 0.1456, 0.5414], ["O", 0.8415, 0.0976, 0.9611], ["O", 0.3016, 0.7904, 0.6236], ["Si", 0.5977, 0.5416, 0.4876], ["O", 0.9138, 0.3364, 0.4523], ["O", 0.9215, 0.7471, 0.7181], ["Si", 0.8533, 0.6553, 0.6919], ["O", 0.589, 0.1354, 0.4699], ["Hf", 0.2013, 0.6367, 0.7943], ["O", 0.4849, 0.1384, 0.7255], ["Hf", 0.4433, 0.8696, 0.6183], ["Si", 0.6267, 0.632, 0.9377], ["Si", 0.761, 0.2377, 0.9538], ["O", 0.9021, 0.0597, 0.6516], ["O", 0.5791, 0.5487, 0.9025], ["O", 0.096, 0.71, 0.6071], ["O", 0.9784, 0.6095, 0.9051], ["O", 0.894, 0.8441, 0.9779], ["Si", 0.2503, 0.2552, 0.8312], ["O", 0.7214, 0.7, 0.6913], ["Si", 0.3883, 0.062, 0.7048], ["Hf", 0.1579, 0.148, 0.921], ["O", 0.3303, 0.1332, 0.6688], ["Hf", 0.5374, 0.3015, 0.7314], ["O", 0.0632, 0.9581, 0.7624], ["O", 0.0367, 0.8438, 0.9059], ["O", 0.0636, 0.5527, 0.808], ["Hf", 0.8906, 0.2521, 0.8147], ["O", 0.4523, 0.8613, 0.8183], ["O", 0.7503, 0.6724, 0.5848], ["O", 0.1098, 0.6388, 0.7353], ["Hf", 0.9276, 0.7, 0.5951], ["O", 0.0991, 0.1429, 0.9799], ["O", 0.1113, 0.6802, 0.9717], ["O", 0.2154, 0.2248, 0.7867], ["O", 0.858, 0.0569, 0.7292], ["O", 0.4517, 0.946, 0.6862], ["Hf", 0.1418, 0.1241, 0.7493], ["O", 0.9459, 0.8234, 0.5419], ["O", 0.2212, 0.6184, 0.666], ["O", 0.9932, 0.9406, 0.8374], ["Si", 0.6495, 0.5911, 0.5712], ["Si", 0.3482, 0.262, 0.6521], ["O", 0.6069, 0.6307, 0.5254], ["O", 0.9046, 0.626, 0.6498], ["Si", 0.1867, 0.7348, 0.6403], ["O", 0.2078, 0.172, 0.8655], ["O", 0.0553, 0.3867, 0.5159], ["Si", 0.5894, 0.1359, 0.5189], ["Si", 0.5105, 0.2183, 0.828], ["O", 0.4553, 0.3284, 0.9534], ["O", 0.1454, 0.4355, 0.7068], ["Si", 0.7821, 0.4673, 0.7523], ["Hf", 0.7834, 0.7037, 0.8098], ["O", 0.4646, 0.1448, 0.539], ["Si", 0.3444, 0.9066, 0.9289], ["O", 0.5523, 0.7451, 0.9443]]}, "definitions": "The barrier for holes is the channel's valence edge less the insulator's, and that for electrons is the insulator's conduction edge less the channel's. By our own rule, the glass's valence edge passes over one filled level for every 20 anions, which in oxides usually puts it 0.2 to 0.7 eV under the highest, and with nitrogen can put it further. Its conduction edge passes over up to as many empty levels that are spread over fewer than ten atoms.", "run_times": ["r²SCAN and HSE06 on the channel's crystal in our DFT code (8 atoms): 279 s on 16 vCPUs (AMD EPYC).", "melt, quench and vibrations of the glass with PET-MAD, 6 runs (105 atoms): 2,410 to 2,754 s each on 4 vCPUs (AMD EPYC).", "r²SCAN relaxation of the glass in our DFT code, 6 runs (105 atoms): 123 to 707 s each on 16 vCPUs (AMD EPYC, Intel Xeon).", "levels of the glass in our DFT code, once with HSE06 and twice with dielectric-dependent PBE0, 6 runs (105 atoms): 325 to 522 s each on 16 vCPUs (AMD EPYC).", "melt and quench of the insulator on the channel with PET-MAD, 10 runs (250 atoms): 879 to 1,473 s each on 16 vCPUs (AMD EPYC, Intel Xeon).", "r²SCAN relaxation of the stack in our DFT code, 10 runs (250 atoms): 295 to 1,118 s each on 16 vCPUs (AMD EPYC, Intel Xeon)."]}